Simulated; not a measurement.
{"film": "amorphous In–Ga–Zn oxide (In:Ga:Zn = 1:3:2)", "defect": "one Cl in place of an O", "series": "Cl atoms in place of O in amorphous In–Ga–Zn oxide (In:Ga:Zn = 1:3:2), from site to site", "method": "Plane-wave PAW DFT in our DFT code, at the one k-point (¼, ¼, ¼) and at the film's own fixed lattice. r²SCAN found the structures, with the middle of a smooth cutoff at 330 eV in the searches and then at 540 eV. HSE06, DD-PBE0 and HISS are single points at those structures, at 510 eV. DD-PBE0 has 1/ε∞ = 0.294 of exact exchange, by the film's calculated ε∞, and HISS is a double range-separated hybrid. An even number of electrons was relaxed without spin, and then tested for a lower magnetic state in r²SCAN, but not in the hybrids. \"HSE06, relaxed\" is no single point, but has each structure converged again in HSE06. At each charge DFT relaxed starting structures about the site. Where a first round of those gave a form of the wanted sort, with an even number of electrons, a learned potential proposed more. The lowest form of that sort was taken, which needn't be the lowest in the cell. Where hops were searched, it then settled, step by step, into any lower minimum that it reaches with its charge kept, either over less than 0.2 eV or, if that minimum is no hop away, by a way no higher than its lowest hop. The film wasn't annealed about it. At +1 it's the ion Cl⁻ at the chosen O's site, or within 2.5 Å of it. At −1, r²SCAN searched for a form that traps two further electrons on metals, of which one lies within 4.2 Å of that site or of the ion. Where there is none, or the level (+1/−1) lies over the conduction edge, it's a shallow donor as far as this search shows, and any such trap is at most metastable. Its starts had the ion at or beside its site, so that form and level are for an ion that has had no time to diffuse away. Parting into a neutral vacancy and a distant ion is often lower, and is estimated apart, where both were calculated. That adds the vacancy's formation energy to that of the added ion that is its cell's lowest in r²SCAN, with no interaction or barrier. Charge 0 wasn't searched, since all three traps of one electron that we tested gave it to the band in a larger cell. A formation energy has the Fermi level at the same method's conduction edge, counts Cl from ½Cl₂ and O from ½O₂ at rest, and has Kumagai and Oba's correction for a charge's images. A level (q/q′) is the Fermi level at which those charges' lowest forms tie. Unless they say otherwise, levels are counted from the same method's conduction edge in the perfect cell, with its atoms at rest, so a positive one is in the band. The valence edge is that cell's highest filled level, and a level under it means that the holes would rather be in the band. Two charges' forms may lie at different places, and what is calculated from both then includes the energy of that move. The edges are from a 2×2×2 mesh through Γ. Electrons that spread over more than a quarter of the atoms are the band's, and give no value. Atoms' charges and spins, lengths and harmonic wavenumbers are r²SCAN's, the last with all but the defect's own atoms held. A free energy adds the ideal gases, those atoms' modes and an O₂'s spin states, less the chosen O's three modes for each O of the film that those atoms include or replace, and no other change in the film's vibrations or edges. To see whether the glass itself had relaxed, each of r²SCAN's forms was undone and relaxed, which can miss a gain. A form one hop away wasn't, and may include one. It's the end of a hop that was recorded, and others may end lower. In, Ga and Zn count as bonded to O, F or N within 2.65, 2.35 and 2.5 Å, and to Cl within 0.35 more. Two anions are bonded within 2.1 Å, or 2.3 with Cl. A metal's count of O leaves out an added O₂. Its bond to O is broken or made if it passes that length by 0.15 Å on both sides. Coordinates are in Å from the middle of the defect's anions, or from the O that has most of a lone hole, as are a form's distances to the chosen site and to other forms. The film's change leaves out any atom that is added or taken out, with its bonds.", "film's_making": "The film is modelled by 8 cubic, periodic and stoichiometric cells of 168 atoms, with no surface and no hydrogen of their own. A learned potential cooled each from a melt, at 10 K/ps from 1,900 to 700 K, at no pressure. r²SCAN relaxed the cells to zero pressure, though a cube keeps a shear stress of about 1 GPa, and aged them: it put a vacancy (neutral, and +2) or a proton at each O, or a hydride beside each metal atom, relaxed, undid that and relaxed again, and kept any form that was over 0.04 eV lower with no O–O or metal–metal bond. A wider search can still find lower ones. A sputtered or ALD film isn't made so, and its structure may differ.", "known_errors": "At 30 sites of ten such defects in three compositions, r²SCAN's search was repeated with up to twice the starts and other random shakes. Of their 55 forms, 51 kept their energy within 0.05 eV. The other four differed by 0.3 to 0.5 eV (20 to 35% of r²SCAN's mean gap), two each way, so a search can miss a lower form. The two that fell were among the five traps beside F or Cl, so the level (+1/−1) may well be too high, there by 0.15 eV. In cells four times as large, relaxed again in r²SCAN at the lower cutoff and with no new search, 55 formation energies moved by 0.13 eV, and 39 levels by 0.12 (root mean squares; both about 9% of that gap). Those of charged added O, of two holes and of two trapped electrons moved by up to 0.5. At the same structures, 16 r²SCAN levels differed in VASP by 0.04 eV, and 47 formation energies by 0.08 (root mean squares; 3 and 6% of that gap). At 15 sites this defect's formation energy at +1 was higher there, by 0.13 eV (9%) on average, for a reason that we haven't traced. From each method's conduction edge, 27 two-electron levels of added O, and of N, F or Cl in an O's place, lay on average 0.60 eV higher in r²SCAN than in the RPA with G₀W₀'s edge, and 0.42 higher in HSE06 (20 and 14% of G₀W₀'s gap). DD-PBE0's and HISS's differed from the RPA's by 2 and 4% of it (root mean squares).", "lab_check": "No energy or level of this defect in an amorphous film was compared with a measurement, so those and their trends with composition are unchecked. In crystals, the enthalpies of making ZnCl₂, GaCl₃ and InCl₃ from their metals' oxides and Cl₂, with O₂ given off, were compared with measured ones, at 298 K and with r²SCAN's harmonic modes. HSE06's were 0.06 eV off for each Cl (a root mean square; 25% of these small enthalpies), within our bar of 0.2 eV, r²SCAN's 28%, DD-PBE0's 24% and HISS's 9%. HSE06's changes between metals were off by 12% of the measured changes, within our bar of 50%. None has dispersion, which would lower these open crystals, so errors may cancel there. HSE06's gap of amorphous InGaZnO₄ is 21% under measured ones, and DD-PBE0's and HISS's are 8 to 9% over.", "cell": {"atoms": "In12 Ga36 Zn24 O96", "side_Å": 12.84, "film's_density_g/cm³": 5.48}, "site": "cell 8, site 108 (GaZn3), an O that was chosen at random, apart from its cell's others, though its defect then led to a lower form of the cell", "that_O_in_the_perfect_film": {"its_metals_(and_how_many_O_each_has)": "Ga at 1.88 Å (5 O), Zn at 1.99 Å (4 O), Zn at 2.00 Å (4 O), Zn at 2.07 Å (4 O)", "Bader_charge_e": -1.31, "electron's_potential_energy_over_the_mean_at_O_eV": 0.13, "atoms_within_3.5_Å_of_it_xyz": "O 0.00 0.00 0.00; Ga 1.55 0.00 1.07; Zn -0.02 -1.45 -1.36; Zn -0.49 1.70 -0.94; Zn -2.03 -0.20 0.38; O -1.98 -1.19 -1.52; O 2.50 -1.36 -0.18; O -2.43 1.59 -0.43; O -0.43 1.05 -2.78; O 2.63 1.44 0.40; O 0.98 0.78 2.77; O 1.41 -1.68 2.11; O 0.16 -3.23 -0.48; O 0.33 3.27 -0.19; O -2.39 -0.87 2.14; Ga 1.57 -2.89 0.69"}, "cell's_gap_eV": {"r²SCAN": 1.68, "HSE06": 2.85, "DD-PBE0": 3.99, "HISS": 3.77, "HSE06, relaxed": 2.9}, "calculated_static_permittivity_in_the_correction": 11.3, "charges": [{"charge": "+1", "starting_structures": "22", "it_is": "a chloride ion", "its_anions": [{"atom": "Cl", "its_metals_(and_how_many_O_each_has)": "Ga at 2.39 Å (5 O), Zn at 2.40 Å (3 O), Zn at 2.40 Å (3 O), Zn at 2.66 Å (4 O)", "Bader_charge_e": -0.64}], "from_the_chosen_site_Å": 0.23, "film's_change": {"furthest_move": "Zn by 0.72 Å", "move_over_0.5_Å": "1 Zn and 1 Ga", "bonds_made": "1 Ga–O and 1 Zn–O"}, "atoms_within_3.5_Å_xyz": "Cl 0.00 0.00 0.00; Ga 2.12 -0.03 1.10; Zn -0.17 -1.64 -1.75; Zn -0.52 1.97 -1.28; Zn -2.66 -0.04 0.09; O -2.02 -1.12 -1.80; O 1.23 0.77 2.60; O 2.67 -1.32 -0.31; O -2.40 1.76 -0.70; O 1.71 -1.74 2.05; O -2.47 -0.76 1.89; O 2.84 1.51 0.22; O -0.40 1.14 -3.01; O 0.27 -3.22 -0.67; Ga 1.68 -2.84 0.50; O 0.46 3.33 -0.39", "its_own_atoms'_wavenumbers_cm⁻¹": [288, 216, 164], "formation_energy_eV": {"r²SCAN": 1.37, "HSE06": 1.71, "DD-PBE0": 2.14, "HISS": 2.09, "HSE06, relaxed": 1.74}, "of_which_the_images'_correction_in_r²SCAN_eV": 0.1, "to_add_for_a_free_energy_eV": {"against": "1 bar of Cl₂ and 0.2 bar of O₂", "100 °C": -0.04}}, {"charge": "−1", "starting_structures": "45, of which 22 shared their charge with a band, or had no bond to hold it and 1 trapped their charge on other atoms", "it_is": "a chloride ion, with two electrons trapped near it", "its_anions": [{"atom": "Cl", "its_metals_(and_how_many_O_each_has)": "Ga at 2.37 Å (5 O), Zn at 2.39 Å (3 O), Zn at 2.54 Å (3 O), Zn at 2.73 Å (4 O)", "Bader_charge_e": -0.66}], "trapped_electrons": {"of_the_highest_filled_level": "Ga with 3 O has 28% (and gains 0.92 e), Zn with 3 O has 16% (and gains 0.28 e)", "closest_of_those_metals": "Ga–Zn at 2.42 Å, against 2.97 in the perfect film"}, "from_the_chosen_site_Å": 0.29, "film's_change": {"furthest_move": "O by 1.41 Å", "move_over_0.5_Å": "3 O, 3 Zn and 2 Ga", "bonds_broken": "2 Ga–O and 1 Zn–O", "bonds_made": "1 In–O, 3 Ga–O and 2 Zn–O"}, "atoms_within_3.5_Å_xyz": "Cl 0.00 0.00 0.00; Ga 2.06 -0.16 1.15; Zn -0.62 1.87 -1.36; Zn -0.14 -2.22 -1.24; Zn -2.72 -0.27 -0.01; O 1.12 0.55 2.67; O -2.05 -1.40 -1.65; O -2.51 1.59 -0.74; O 2.68 1.52 0.45; O -0.55 0.79 -2.97; O 3.03 -0.97 -0.38; O 1.73 -1.92 2.07; O -2.61 -0.96 1.83; O 0.29 3.28 -0.49; Ga 1.41 -2.99 0.46", "its_own_atoms'_wavenumbers_cm⁻¹": [283, 200, 134], "trapped_electrons'_Kohn–Sham_level_from_the_conduction_edge_eV": {"r²SCAN": -0.47, "HSE06": -1.14, "DD-PBE0": -2.15, "HISS": -1.71, "HSE06, relaxed": -1.19}, "formation_energy_eV": {"r²SCAN": 2.75, "HSE06": 2.74, "DD-PBE0": 2.3, "HISS": 2.64, "HSE06, relaxed": 2.7}, "of_which_the_images'_correction_in_r²SCAN_eV": 0.12, "to_add_for_a_free_energy_eV": {"against": "1 bar of Cl₂ and 0.2 bar of O₂"}}], "between_the_charges'_forms_in_r²SCAN_Å": {"+1 and −1": 0.3}, "levels_from_the_conduction_edge_eV": {"(+1/−1)": {"r²SCAN": 0.69, "HSE06": 0.52, "DD-PBE0": 0.08, "HISS": 0.28, "HSE06, relaxed": 0.48}}, "stablest_of_these_charges_at_the_conduction_edge,_before_any_hop": {"r²SCAN": "+1", "HSE06": "+1", "DD-PBE0": "+1", "HISS": "+1", "HSE06, relaxed": "+1"}, "those_methods_agree_on_it": true, "notes": ["Adding this defect and undoing it lowered the cell by 0.07 eV in r²SCAN, so the search began again from the lower cell, in which the chosen O may have moved, and all values are counted from that.", "At charge −1, in r²SCAN, the highest filled level lies within 0.55 eV of the conduction edge, so in a larger cell the band may take its electrons.", "At charge −1, r²SCAN's search also reached a form that is 0.45 eV lower, but isn't counted, as it traps its charge on other atoms.", "In r²SCAN, HSE06, DD-PBE0, HISS and relaxed HSE06 it's a shallow donor here, unless the ion can leave its site behind, and this form at −1 is at most metastable."], "note_on_the_runs": "A run of rough relaxations has up to four, with the time of all and the steps of the longest.", "run_times": ["rough r²SCAN relaxations of a search, in our DFT code, 74 runs (168 atoms): 62 to 2,839 s each on 4 vCPUs (AMD EPYC, Intel Xeon).", "relaxations with a learned potential, and not DFT, 2 runs (168 atoms): 5 to 6 s each on one shared H100.", "r²SCAN relaxation and single point, in our DFT code, 9 runs (168 atoms): 157 to 1,126 s each on 8 vCPUs (AMD EPYC, Intel Xeon).", "single points in HSE06, DD-PBE0, HISS, with the search for lower states, in our DFT code, 5 runs (168 atoms): 44 to 61 s each on one H100.", "HSE06 relaxation and single point, in our DFT code, 5 runs (168 atoms): 23 to 28 s each on one H100.", "r²SCAN force constants by finite differences, in our DFT code, 6 runs (168 atoms): 157 to 435 s each on 8 vCPUs (AMD EPYC, Intel Xeon).", "the molecule Cl₂ in each method, with its modes, in our DFT code (2 atoms): 507 s on 8 vCPUs (Intel Xeon).", "the molecule O₂ in each method, in our DFT code (2 atoms): 68 s on one H200.", "rough r²SCAN relaxations of a search, in our DFT code (168 atoms): 57 s on 8 vCPUs (Intel Xeon).", "single points in r²SCAN, HSE06, DD-PBE0, HISS, with the search for lower states, in our DFT code (168 atoms): 123 s on one H100.", "single points in HSE06, with the search for lower states, in our DFT code (168 atoms): 41 s on one H100."]}